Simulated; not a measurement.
{"formula": "K2TmSbTe4", "space_group": "P2/m", "property": "band gap", "method": {"name": "HSE06, without phonons or spin–orbit coupling, but for the values that name the coupling", "program": "our DFT code", "known_error": "In our tests on six semiconductors with 4f electrons in the core, HSE06's gap was narrower than the measured one, mostly an edge of absorption, by 0.35 eV on average and by up to 0.6."}, "notes": ["Real 4f levels can lie within the gap, and absorb light below it.", "Coordinates of k are in the reciprocal axes of the conventional cell.", "The remaining notes are on the crystal's structure and ground state.", "Tm is calculated as trivalent, with its 4f electrons held in the core, so their moment and levels are left out. Its PAW file is pslibrary's, regenerated with an added f projector that was set by agreement with VASP.", "Tm's empty 4f level may really lie below the conduction band, and narrow the gap.", "The ground state's values with spin–orbit coupling are our DFT code's without it, plus the changes that VASP finds in r²SCAN, since our DFT code can't add it with our PAW files that hold 4f electrons in the core."], "caution": "The crystal's structure or ground state is in some doubt; see the notes after the results.", "structure": {"cell": {"a": 7.728, "b": 4.425, "c": 8.481, "beta": 107.36}, "sites": [["K", "1a", 0, 0, 0], ["K", "1e", 0.5, 0.5, 0], ["Tm", "1f", 0, 0.5, 0.5], ["Sb", "1g", 0.5, 0, 0.5], ["Te", "2m", 0.2337, 0, 0.7074], ["Te", "2n", 0.2608, 0.5, 0.2916]], "relaxed_in": "r²SCAN+rVV10", "starting_structure": "a calculated one from the Alexandria database"}, "values": {"band_gap_eV": 1.75, "gap_type": "indirect", "valence_top_at": "zone-boundary point k = (0, 0.5, 0)", "conduction_bottom_at": "zone-boundary point k = (0.5, 0, 0)", "least_direct_gap_eV": 1.79, "least_direct_gap_at": "zone-boundary point k = (0.5, 0, 0)", "band_gap_with_spin_orbit_eV": 1.6, "least_direct_gap_with_spin_orbit_eV": 1.61}, "ground_state": {"method": "r²SCAN+rVV10", "program": "our DFT code", "energy_above_hull_meV_per_atom": 1, "band_gap_eV": 1.51, "band_gap_with_spin_orbit_eV": 1.35, "magnetic_order_without_4f_moments": "none"}, "notes_on_the_results": {"notes": ["The gap with spin–orbit coupling is HSE06's, less the 0.15 eV that the coupling takes from the gap in VASP's r²SCAN on this structure. That is only an estimate, and may be too wide, since VASP's band edges weren't searched for. The least direct gap with it is estimated in the same way. The coupling can't be added in our DFT code, since our PAW files with 4f electrons in the core are only scalar-relativistic.", "The remaining notes are on the crystal's structure and ground state.", "The ground state's band edges weren't searched for again with spin–orbit coupling, so its gap with that may be too wide."]}, "run_times": {"this_property": ["Our DFT code, HSE06 single point with band energies (8 atoms, 45 k-points, bands at 8 k-points): 78 s on 16 vCPUs (AMD EPYC)."]}}